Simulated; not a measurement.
{"material": "amorphous SiO₂/largely crystalline HfO₂ with an oxide layer of 75% Mg and 25% Ge", "family": "dipole layers between amorphous silica and largely crystalline hafnia", "design": {"dopant": "Ge", "codopant": "Mg", "share": 75}, "added_cations_1e14_per_cm2": {"Ge": 1.81, "Mg": 5.44}, "method": "Learned potentials made this structure. NEP89 quenched the two films, and PET-MAD relaxed them, and then, with every mass set to 25 u, melted the middle of the stack at 5000 K, held it at 3200 K for 4.5 ps, cooled it to 1400 K in 9 ps and then to 100 K, and relaxed it. r²SCAN at 500 eV (PAW, Γ point, dipole correction) then relaxed it for up to 12 steps, towards 0.12 eV/Å. Atoms tagged 0 stayed where the potentials put them, and those tagged 2 moved as one body. The undoped stacks' and crystalline oxides' values were calculated beforehand in the DFT code, with the same PAW files. A threshold shift is the vacuum step of a blank, which is the same stack with a layer of HfO₂, less this stack's.", "check_against_measurements": "This method missed its check: for six elements, differences between mean shifts were 0.32 V off, where 0.25 was allowed and predicting no change gives 0.44. That supports a large change's direction, and not its size. The other quantities are unchecked. No measured shift was compared for Ge.", "limits": "There is no silicon channel, gate metal or fixed charge, and the layer was put at the interface by hand. The potentials have no explicit long-range electrostatics. PET-MAD's energies favour large dipoles more than r²SCAN's do, so it probably exaggerates differences between layers. The slab's free faces can set its gap. The melt's height is fixed by an assumed volume for each oxide, which the added thickness mostly repeats.", "note": "This is one small glass. Its step scatters from glass to glass by 0.6 to 1.2 V, depending on the layer, so only the mean of many is a prediction. A state's shares are as the DFT code divides it among the atoms, and another division would give other shares.", "zero_of_the_shifts": "The blank only adds HfO₂ to HfO₂, which should shift nothing, yet its vacuum step lies 0.26 ± 0.05 V from that of the stack with no layer, for an unknown cause. So the zero of these shifts is unsure by about that much, and those from the blank were mostly more negative than the measured ones.", "threshold_shift_of_all_cells_V": {"mean": -0.305, "standard_error": 0.086, "cells": 127, "mean_from_the_stack_with_no_layer": -0.042}, "r2SCAN": {"vacuum_step_hafnia_less_silica_eV": 0.468, "slab_gap_eV": 4.17, "highest_filled_state_shares": {"Si": 0.0, "O": 0.95, "Hf": 0.05, "Mg": 0.0, "Ge": 0.0}, "lowest_empty_state_shares": {"Si": 0.08, "O": 0.57, "Hf": 0.16, "Mg": 0.1, "Ge": 0.09}, "threshold_shift_V": -0.864, "largest_force_left_eV_per_angstrom": 0.118, "dopants": {"Ge": {"effective_coordination_number": 4.46, "oxygen_bond_angstrom": 1.788, "share_of_its_oxygens_on_Si": 0.11, "share_of_its_oxygens_on_Hf": 0.78}, "Mg": {"effective_coordination_number": 4.17, "oxygen_bond_angstrom": 2.045, "share_of_its_oxygens_on_Si": 0.59, "share_of_its_oxygens_on_Hf": 0.55}}, "Si_O_Si_bridges": 41, "oxygens_on_one_Si": 15, "O_O_bonds": 0}, "structure_from_the_learned_potentials": {"cell_angstrom": [10.5, 10.5, 29.0], "elements": "Si O O Si Si Si Si O O Si Si O Si O O O O O O Si O O Si O O O O Si O Si O Si O O O O O O Si O O O Si O Si O Si Si O Si O Si Si O O Si O O O O O O O Si O Si O O O O O O O O O O Hf O O O O O O Hf Hf O Hf Hf Hf Hf O Hf O O Hf Hf Hf O O O O O O Hf Hf O O O O O O O Hf O O Hf O O O O O Hf O Hf O O O O O O O Hf O Hf O Hf Hf O O O Hf O Hf Hf Mg O O O O Mg O Mg Mg O O Mg O Ge Ge O O Mg", "tags": "111001111100101010001101100110101000101010111000011100101001101101110101111211211211111112111211211121221121112122111221211122121221121121112211111111111111111111", "positions_angstrom": [[7.372, 7.562, 15.859], [3.896, 4.096, 10.793], [3.363, 7.817, 11.572], [3.596, 3.694, 6.509], [5.059, 10.08, 8.329], [4.605, 1.139, 15.804], [0.601, 3.335, 12.456], [8.551, 8.408, 10.708], [10.043, 10.037, 12.043], [1.889, 7.211, 11.517], [6.963, 6.134, 8.096], [6.933, 4.547, 8.387], [9.978, 9.093, 10.704], [4.485, 0.013, 5.118], [4.317, 1.909, 12.118], [4.47, 0.942, 7.632], [2.16, 0.151, 11.474], [0.477, 1.61, 7.776], [4.698, 9.013, 7.181], [1.615, 8.083, 6.967], [4.554, 4.02, 13.549], [10.207, 5.828, 9.233], [4.222, 6.594, 6.461], [4.673, 1.692, 17.314], [7.996, 3.106, 10.782], [10.227, 4.294, 7.118], [6.672, 10.283, 8.495], [4.658, 8.483, 12.323], [2.167, 3.441, 12.842], [5.058, 1.201, 6.115], [0.194, 1.872, 11.883], [3.952, 9.093, 5.717], [9.959, 10.336, 9.602], [4.401, 7.62, 5.181], [2.312, 8.982, 5.758], [0.42, 6.954, 6.895], [3.547, 4.003, 16.953], [8.428, 6.353, 7.393], [4.171, 3.048, 9.51], [5.656, 6.439, 7.204], [0.782, 8.163, 10.751], [4.059, 3.789, 8.056], [3.743, 0.515, 11.028], [3.299, 1.748, 9.901], [7.197, 3.221, 9.341], [4.502, 2.638, 5.664], [7.608, 0.792, 7.596], [0.862, 3.185, 7.593], [8.03, 2.126, 8.468], [7.304, 7.348, 10.937], [1.344, 6.735, 12.968], [0.854, 4.976, 9.976], [9.959, 5.845, 7.634], [2.048, 3.235, 6.492], [7.764, 6.104, 11.777], [10.395, 0.1, 8.029], [6.828, 7.014, 9.418], [1.39, 3.783, 9.019], [3.802, 5.15, 5.86], [4.353, 9.995, 9.778], [4.49, 10.083, 12.23], [8.996, 0.065, 7.167], [0.106, 4.367, 11.308], [3.749, 3.436, 12.266], [0.916, 9.347, 7.768], [0.89, 0.423, 12.386], [5.734, 2.623, 9.672], [4.664, 7.955, 13.852], [6.688, 1.162, 6.28], [2.0, 5.933, 10.512], [2.917, 7.122, 7.376], [6.053, 8.093, 11.619], [1.352, 0.816, 19.702], [6.523, 5.366, 18.589], [5.867, 7.406, 16.449], [6.828, 0.353, 23.882], [7.929, 5.292, 17.209], [7.507, 0.317, 17.101], [8.758, 6.13, 22.242], [4.046, 5.304, 19.014], [0.828, 1.836, 16.82], [10.022, 4.089, 21.5], [2.163, 8.582, 15.303], [9.448, 0.863, 17.58], [1.484, 0.069, 15.838], [7.683, 8.797, 14.912], [5.319, 3.56, 18.053], [5.456, 7.155, 19.168], [0.257, 2.406, 20.428], [5.356, 5.93, 22.751], [9.374, 7.559, 19.988], [5.665, 2.395, 20.996], [5.826, 1.79, 14.933], [3.669, 9.521, 22.71], [6.708, 10.39, 18.988], [10.397, 6.049, 20.968], [7.695, 7.708, 21.535], [4.094, 2.758, 19.65], [3.148, 1.499, 15.201], [1.272, 4.548, 15.537], [6.741, 4.931, 23.725], [9.665, 5.428, 18.359], [0.461, 7.631, 22.006], [5.588, 9.972, 22.691], [3.057, 9.103, 18.895], [6.91, 8.476, 19.864], [7.502, 2.796, 21.792], [6.15, 6.339, 20.966], [10.44, 9.729, 16.907], [3.792, 7.806, 20.394], [2.08, 2.593, 21.626], [1.44, 5.932, 17.769], [2.833, 0.665, 21.454], [6.154, 8.0, 22.862], [8.223, 7.434, 17.292], [4.167, 8.289, 15.742], [7.482, 3.631, 13.712], [6.474, 0.385, 21.074], [4.714, 4.217, 21.728], [8.91, 10.334, 19.249], [3.602, 6.661, 23.253], [2.98, 4.175, 20.647], [1.094, 8.49, 19.166], [7.235, 0.222, 14.939], [8.637, 9.387, 22.153], [9.981, 0.921, 21.597], [10.373, 7.076, 15.925], [8.993, 2.517, 23.831], [2.853, 10.246, 17.272], [1.929, 5.756, 21.219], [4.549, 1.407, 22.278], [10.28, 7.504, 17.855], [8.895, 1.448, 15.314], [8.27, 1.046, 22.712], [3.842, 0.169, 19.871], [10.292, 9.47, 20.771], [8.395, 4.172, 22.927], [9.692, 2.588, 18.691], [1.546, 3.608, 19.177], [6.454, 3.996, 16.45], [2.552, 7.788, 22.009], [1.547, 9.72, 21.758], [0.491, 3.959, 17.429], [1.45, 6.567, 14.95], [2.911, 1.528, 18.439], [1.02, 0.466, 13.945], [5.211, 9.18, 18.374], [3.665, 7.459, 17.756], [3.372, 6.226, 15.652], [8.502, 4.474, 12.109], [7.6, 6.061, 15.25], [8.688, 1.218, 11.519], [2.89, 3.502, 15.11], [6.491, 2.13, 19.129], [9.184, 3.9, 16.275], [6.063, 2.186, 13.059], [5.149, 10.097, 15.583], [8.796, 3.102, 14.781], [3.158, 5.72, 17.447], [10.009, 3.687, 13.586], [7.48, 0.833, 13.01], [6.119, 4.79, 14.656]]}, "structure_after_r2SCAN": {"cell_angstrom": [10.5, 10.5, 29.0], "elements": "Si O O Si Si Si Si O O Si Si O Si O O O O O O Si O O Si O O O O Si O Si O Si O O O O O O Si O O O Si O Si O Si Si O Si O Si Si O O Si O O O O O O O Si O Si O O O O O O O O O O Hf O O O O O O Hf Hf O Hf Hf Hf Hf O Hf O O Hf Hf Hf O O O O O O Hf Hf O O O O O O O Hf O O Hf O O O O O Hf O Hf O O O O O O O Hf O Hf O Hf Hf O O O Hf O Hf Hf Mg O O O O Mg O Mg Mg O O Mg O Ge Ge O O Mg", "tags": "111001111100101010001101100110101000101010111000011100101001101101110101111211211211111112111211211121221121112122111221211122121221121121112211111111111111111111", "positions_angstrom": [[7.543, 7.857, 15.717], [3.989, 4.195, 10.718], [3.505, 7.904, 11.504], [3.596, 3.694, 6.509], [5.059, 10.08, 8.329], [4.771, 1.436, 15.647], [0.719, 3.421, 12.386], [8.688, 8.41, 10.685], [10.161, 10.114, 12.032], [2.025, 7.317, 11.408], [6.963, 6.134, 8.096], [6.933, 4.547, 8.387], [10.078, 9.158, 10.706], [4.485, 0.013, 5.118], [4.44, 2.04, 12.073], [4.47, 0.942, 7.632], [2.252, 0.206, 11.463], [0.477, 1.61, 7.776], [4.698, 9.013, 7.181], [1.615, 8.083, 6.967], [4.671, 4.239, 13.428], [10.242, 5.862, 9.218], [4.222, 6.594, 6.461], [4.874, 2.008, 17.148], [8.071, 3.221, 10.733], [10.227, 4.294, 7.118], [6.672, 10.283, 8.495], [4.784, 8.605, 12.262], [2.28, 3.548, 12.742], [5.058, 1.201, 6.115], [0.308, 1.99, 11.714], [3.952, 9.093, 5.717], [9.982, 10.403, 9.605], [4.401, 7.62, 5.181], [2.312, 8.982, 5.758], [0.42, 6.954, 6.895], [3.687, 4.302, 16.843], [8.428, 6.353, 7.393], [4.23, 3.086, 9.507], [5.656, 6.439, 7.204], [0.915, 8.278, 10.654], [4.059, 3.789, 8.056], [3.82, 0.601, 11.023], [3.338, 1.809, 9.897], [7.228, 3.246, 9.332], [4.502, 2.638, 5.664], [7.608, 0.792, 7.596], [0.862, 3.185, 7.593], [8.03, 2.126, 8.468], [7.374, 7.434, 10.885], [1.47, 6.872, 12.853], [0.941, 5.053, 9.928], [9.959, 5.845, 7.634], [2.048, 3.235, 6.492], [7.747, 6.166, 11.729], [10.395, 0.1, 8.029], [6.88, 7.071, 9.377], [1.39, 3.783, 9.019], [3.802, 5.15, 5.86], [4.361, 10.041, 9.771], [4.598, 10.204, 12.205], [8.996, 0.065, 7.167], [0.21, 4.496, 11.278], [3.859, 3.56, 12.206], [0.916, 9.347, 7.768], [0.974, 0.565, 12.32], [5.782, 2.621, 9.664], [4.861, 8.076, 13.779], [6.688, 1.162, 6.28], [2.099, 6.039, 10.384], [2.917, 7.122, 7.376], [6.167, 8.276, 11.511], [1.628, 1.236, 19.535], [6.71, 5.667, 18.437], [6.06, 7.696, 16.376], [7.068, 0.756, 23.702], [8.116, 5.613, 17.07], [7.676, 0.594, 16.974], [8.998, 6.533, 22.062], [4.253, 5.683, 18.848], [1.01, 2.151, 16.673], [10.262, 4.492, 21.321], [2.363, 8.897, 15.151], [9.627, 1.209, 17.436], [1.669, 0.375, 15.722], [7.826, 9.08, 14.752], [5.515, 3.898, 17.875], [5.68, 7.513, 18.988], [0.49, 2.812, 20.271], [5.596, 6.333, 22.572], [9.59, 7.943, 19.811], [5.902, 2.81, 20.829], [6.0, 2.076, 14.785], [3.909, 9.924, 22.53], [6.862, 10.754, 18.832], [10.631, 6.45, 20.8], [7.935, 8.111, 21.356], [4.304, 3.13, 19.49], [3.317, 1.806, 15.047], [1.441, 4.857, 15.376], [6.981, 5.334, 23.546], [9.852, 5.772, 18.185], [0.701, 8.034, 21.826], [5.828, 10.375, 22.512], [3.275, 9.481, 18.755], [7.113, 8.862, 19.683], [7.742, 3.199, 21.613], [6.406, 6.726, 20.782], [10.623, 10.049, 16.786], [4.037, 8.184, 20.225], [2.32, 2.996, 21.447], [1.613, 6.313, 17.556], [3.073, 1.068, 21.275], [6.394, 8.403, 22.682], [8.416, 7.755, 17.132], [4.353, 8.585, 15.649], [7.625, 3.887, 13.609], [6.714, 0.788, 20.895], [4.954, 4.62, 21.549], [9.124, 10.715, 19.109], [3.842, 7.064, 23.074], [3.21, 4.569, 20.491], [1.306, 8.87, 18.993], [7.383, 0.494, 14.832], [8.877, 9.79, 21.974], [10.221, 1.324, 21.417], [10.546, 7.438, 15.749], [9.233, 2.92, 23.652], [3.069, 10.592, 17.114], [2.169, 6.159, 21.04], [4.789, 1.81, 22.099], [10.473, 7.889, 17.676], [9.035, 1.716, 15.244], [8.511, 1.449, 22.533], [4.112, 0.535, 19.707], [10.525, 9.862, 20.61], [8.635, 4.576, 22.747], [9.91, 2.941, 18.535], [1.757, 4.023, 19.013], [6.656, 4.297, 16.275], [2.792, 8.192, 21.83], [1.787, 10.123, 21.578], [0.675, 4.309, 17.285], [1.629, 6.865, 14.842], [3.123, 1.915, 18.264], [1.092, 0.789, 13.86], [5.396, 9.52, 18.176], [3.817, 7.816, 17.607], [3.573, 6.518, 15.529], [8.672, 4.616, 12.021], [7.761, 6.367, 15.094], [8.822, 1.349, 11.399], [3.056, 3.802, 15.005], [6.704, 2.518, 18.947], [9.358, 4.223, 16.135], [6.255, 2.444, 12.914], [5.3, 10.389, 15.406], [8.899, 3.356, 14.708], [3.339, 6.055, 17.309], [10.148, 3.774, 13.506], [7.655, 1.074, 12.902], [6.277, 5.106, 14.486]]}, "run_times": ["melt and quench of 2 cells with the learned potential PET-MAD, 64 runs (162 atoms): 1,965 to 5,062 s each on 4 vCPUs (AMD EPYC, Intel Xeon).", "r²SCAN relaxation, 128 runs (162 atoms): 95 to 1,274 s each on 16 vCPUs (AMD EPYC, Intel Xeon).", "HSE06 single point, 3 runs (162 atoms): 422 to 584 s each on 16 vCPUs (AMD EPYC)."]}